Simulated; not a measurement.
{"fragment": "CH3CHCH3", "formula": "C3H7", "face": "γ-TiAl(110)", "about": "Part of a network of reactions for the thermal atomic layer deposition of TiAl on itself. The slab was cut from the crystal at rev-vdW-DF2's lattice (a = 2.808, c = 4.064 Å), and is 8.4 Å thick, with its lowest 57% of atoms held and Al outermost. Its indices are those of the usual four-atom cell, whose a is √2 times that one. In rev-vdW-DF2 it had the lowest surface energy, by only 1 to 3%, of 8 endings of 5 low-index faces that aren't polar, each in its smallest cell, at chemical potentials midway between those of the film's equilibria with its two neighbouring solids. In rev-vdW-DF2's tests of this slab with Cl, CO and an adatom, a finer k-mesh than the energies' moved an energy of adsorption by up to 0.02 eV (1.3%), a wider cell (where the site was the same) by 0.02 eV (1.4%), and more held layers by 0.09 eV (6.0%), where the percentages are of those energies' mean size. The film is taken to be this form of the crystal, though it may grow in another, or be amorphous. The clean slab has no moment in rev-vdW-DF2, but r²SCAN+rVV10 has a magnetic state that is 5 meV an atom lower, which isn't used.", "method": "Plane-wave PAW DFT. rev-vdW-DF2 made the structures and vibrations, from starts that learned potentials proposed, and r²SCAN+rVV10, optB88-vdW and RPBE are single points on those structures. optB88-vdW is close kin to rev-vdW-DF2, so their agreement shows little, and RPBE has no dispersion, so it binds large fragments too weakly. A star marks what is adsorbed. Each fragment is alone in its cell on a clean face, where a film that grows is crowded and rough. Energies are electronic, with no zero-point energy unless they say so. The slab is Al48Ti36, with its lowest 48 atoms held, in a cell of 1.37 nm² by 25 Å, with a dipole correction. Its k-mesh is 2×2 shifted for structures and 3×3 for energies, which are extrapolated from a Gaussian smearing of 0.2 eV. Each energy had a search for lower electronic states. rev-vdW-DF2's also tested for a magnet, and the other methods have spin only where it found one. Free molecules and solids were relaxed in rev-vdW-DF2 too, in cells and meshes of their own, and each method has one cutoff for them and the slab. Atoms count as bonded within 1.22 times the sum of their covalent radii plus 0.1 Å, and hollows of different stacking aren't told apart. Wavenumbers are with the slab held still, so by the reduced mass the stretch of a bond to one of its atoms is too low, by up to about half where that atom is much the lighter.", "search": "The learned potential PET-MAD relaxed 112 starts, which were made by docking it at random sites. It then tried 64 changes to the lowest. Another learned potential relaxed 144 more starts. DFT relaxed 3 of the proposed structures.", "known_errors": ["Against 9 binding energies of H, O and small molecules on Ru, Rh and Ir, derived from measurements, the mean absolute error was 0.33 eV (29% of the mean size) in rev-vdW-DF2, 0.49 (43%) in r²SCAN+rVV10, 0.33 (29%) in optB88-vdW and 0.29 (25%) in RPBE. In rev-vdW-DF2, all of them were too strong. RPBE's error is mostly that of NH₃ and two alkanes, which it binds too weakly or not at all. In rev-vdW-DF2, 7 differences between them of over 0.2 eV (0.61 on average) were 25% off, and 100% had the right sign. So rev-vdW-DF2 missed our pass mark (0.2 eV and 25%, with differences under 50% off and 85% right in sign). Trends between faces are barely tested. No measured case had a halogen, a precursor or a large ligand, or was on Mo or a compound.", "A random 75 early fragments were searched again, about three times as hard and from another seed. In rev-vdW-DF2 that found a state over 0.1 eV lower (3% of a mean formation energy) in 6 of them, by at most 0.8 eV. The larger ones among them had had about 50 to 65 starts on PET-MAD, where later ones have 112."], "formation_energy_eV": {"reaction": "3 CH4(g) → CH3CHCH3* + 2.5 H2(g)", "rev-vdW-DF2": 1.84, "r²SCAN+rVV10": 2.11, "optB88-vdW": 1.75, "RPBE": 2.62, "range": "0.87 eV, 42% of their mean size (0.36 eV without RPBE)", "signs": "agree"}, "in_rev-vdW-DF2": {"bonded": "C to 1 Al", "bonds_to_the_slab_Å": {"C5–Al(s)": [2.04]}, "own_bonds_Å": {"C1–C5": 1.53, "C5–C7": 1.53}, "bader_charge_e": -0.72, "bader_charges_e": {"C1": 0.02, "C5": -0.57, "C7": 0.02}, "work_function_eV": {"clean": 4.29, "with_it": 4.38}, "largest_move_of_a_slab_atom_Å": 0.34, "structure_Å": "C1 0.00 0.00 2.97; H2 0.60 0.91 2.75; H3 -1.02 0.18 2.58; H4 -0.07 -0.07 4.07; C5 0.65 -1.25 2.37; H6 0.00 -2.12 2.60; C7 2.03 -1.49 2.97; H8 2.50 -2.42 2.60; H9 2.72 -0.66 2.73; H10 1.99 -1.56 4.08; Al(s) 0.68 -1.23 0.34"}, "run_times": ["a search for a fragment's poses with the learned potential PET-MAD (94 atoms): 394 s on 16 vCPUs (AMD EPYC).", "relaxations with a learned potential, and not DFT (94 atoms): 18 s on one shared H100.", "rev-vdW-DF2 relaxation of a slab, 4 runs (84 to 94 atoms): 24 to 393 s each on 16 vCPUs (AMD EPYC, Intel Xeon).", "rev-vdW-DF2 single point on a slab, with a search for lower electronic states, 3 runs (84 to 94 atoms): 22 to 431 s each on 16 vCPUs (AMD EPYC, Intel Xeon).", "r²SCAN+rVV10 single point on a slab, with a search for lower electronic states, 2 runs (84 to 94 atoms): 85 to 339 s each on 16 vCPUs (AMD EPYC, Intel Xeon).", "optB88-vdW single point on a slab, with a search for lower electronic states, 2 runs (84 to 94 atoms): 35 to 46 s each on 16 vCPUs (AMD EPYC).", "RPBE single point on a slab, with a search for lower electronic states, 2 runs (84 to 94 atoms): 26 to 33 s each on 16 vCPUs (AMD EPYC).", "rev-vdW-DF2 force constants of an adsorbate by finite differences in the DFT code, 2 runs (94 atoms): 346 to 1,513 s each on 16 vCPUs (AMD EPYC, Intel Xeon)."]}